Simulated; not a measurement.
{"formula": "CsK2OsO4", "space_group": "I-4m2", "property": "relaxed structure and formation energy", "method": {"name": "r²SCAN", "program": "dft", "known_error": "On oxides and halides in our tests, it missed measured formation enthalpies by 0.07 eV per atom and volumes by 1% on average. Its competing phases and elements may have used any of our builds. Put on one zero, their energies agreed within 0.13 meV per atom in nine of ten, but about one magnetic run in fifty ended in another state."}, "notes": ["A learned potential took the relaxation's first steps, and DFT finished it. No distortion of lower symmetry was looked for, except any that an order of spins or orbitals brings, so the crystal may be unstable against one.", "The values with spin–orbit coupling rest on a further run, with no atom moved and the spins started along c. All the others leave it out.", "The hull is built from a list of measured and predicted phases of these elements, in the same method. Most of those were relaxed by a learned potential and then loosely by DFT, which in a few left the potential's cell as it was.", "In our tests the cohesive energies of 22 transition metals missed by 0.4 eV per atom on average, and a compound carries its elements' errors in proportion.", "A label such as K1 counts that element's sites, in the structure's order.", "The formation energy is relative to bcc Cs, bcc K, hcp Os and O₂ molecules.", "Our list of phases has no other structure of this formula, so none was compared.", "Its gap is called direct or indirect in the zone of the magnetic cell, which is twice as large as the crystal's primitive cell and folds its bands.", "The magnetic orders were compared without spin–orbit coupling, which is strong on Os, and can change which is lowest.", "r²SCAN can choose the wrong magnetic order, or give one to a crystal that really has none."], "caution": "Some of these results are doubtful; see the notes after them.", "values": {"formation_energy_eV_per_atom": -1.493, "energy_above_hull_meV_per_atom": 35, "cohesive_energy_eV_per_atom": 4.23, "band_gap_eV": 0.43, "gap_is_direct": true, "least_direct_gap_eV": 0.43, "density_g_per_cm3": 4.85, "volume_Å3_per_atom": 19.92, "magnetic_order": "antiferromagnetic", "kind_of_order_is_decided_in_this_method": false, "net_moment_μB_per_formula_unit": 0.0, "formation_energy_with_spin_orbit_eV_per_atom": -1.496, "band_gap_with_spin_orbit_eV": 0.44, "dimensions_of_bonding": 3, "is_polar": false, "nearest_neighbours_Å": {"Os–O": 1.84, "K–O": 2.71, "Cs–O": 3.01}, "neighbours": {"Cs": "8 O at 3.01 Å [distorted CsO₈ cube]", "K1": "8 O at 3.01 Å [distorted KO₈ cube]", "K2": "4 O at 2.71 Å [KO₄ square]", "Os": "4 O at 1.84 Å [OsO₄ square]", "O": "1 Os at 1.84 Å, 3 K (1 at 2.71 and 2 at 3.01 Å) and 2 Cs at 3.01 Å"}, "shortest_distances_of_other_pairs_Å": {"Cs–K": 3.75, "Cs–Os": 3.75, "K–K": 3.75, "K–Os": 3.75}, "lowest_mixture_of_other_formulas": [{"formula": "K4OsO5", "space_group": "P-1", "share_of_atoms": 0.625, "formation_energy_eV_per_atom": -1.57, "structure_is_by_analogy": true}, {"formula": "Cs3OsO5", "space_group": "Cmcm", "share_of_atoms": 0.188, "formation_energy_eV_per_atom": -1.586, "structure_is_by_analogy": true}, {"formula": "Cs3OsO4", "space_group": "I4/mmm", "share_of_atoms": 0.167, "formation_energy_eV_per_atom": -1.499, "structure_is_from": "Alexandria"}, {"formula": "Os", "share_of_atoms": 0.021}], "energy_above_that_mixture_meV_per_atom": 35}, "structure": {"cell": {"a": 6.433, "c": 7.703}, "sites": [["Cs", "2a", 0, 0, 0], ["K", "2b", 0, 0, 0.5], ["K", "2c", 0, 0.5, 0.25], ["Os", "2d", 0, 0.5, 0.75], ["O", "8h", 0.2979, 0.7979, 0.25]], "relaxed_in": "r²SCAN", "before_relaxation": {"source": "a calculated one from the Alexandria database", "space_group": "I-4m2", "cell": {"a": 6.514, "c": 7.861}, "sites": [["Cs", "2a", 0, 0, 0], ["K", "2b", 0, 0, 0.5], ["K", "2c", 0, 0.5, 0.25], ["Os", "2d", 0, 0.5, 0.75], ["O", "8h", 0.2981, 0.7981, 0.25]]}}, "notes_on_the_results": {"notes": ["The magnetic order is undecided, since the lowest states are too close to rank with confidence.", "The gap depends on the order: in r²SCAN and on the same k-points, another state, with a net moment of 1.0 μB per formula unit, has a gap that is 0.11 eV narrower.", "In its magnetic order, a distortion strains the crystal by up to 0.7% and shifts atoms by up to 0.03 Å, which is averaged out in the structure that is given. Before that averaging, Os has 4 O (2 at 1.80 and 2 at 1.88 Å).", "Without a U, the gap in r²SCAN of a compound with moments on an open d shell can be several times too narrow."]}, "run_times": {"relaxation_and_ground_state": ["The learned potential PET-MAD, first guess at the structure, which DFT may not use (8 atoms): 13 s on 4 vCPUs (Intel Xeon).", "r²SCAN single point, 6 runs (spin-polarised): from 16 s (8 atoms, 72 k-points, light settings) to 85 s (8 atoms, 576 k-points) on 4 vCPUs (Intel Xeon), summing to 3.6 min.", "r²SCAN relaxation (8 atoms, 256 k-points, spin-polarised, 4 steps): 36 s on 16 vCPUs (Intel Xeon).", "r²SCAN single point, 6 runs: from 10 s (8 atoms, 5×5×5 k-mesh, light settings) to 53 s (16 atoms, 64 k-points, spin-polarised, light settings) on 4 vCPUs (Intel Xeon), summing to 2.8 min.", "r²SCAN single point, 4 runs (16 atoms, spin-polarised): from 15 s (64 k-points, light settings) to 36 s (120 k-points) on 16 vCPUs (Intel Xeon), summing to 89 s.", "r²SCAN relaxation, 3 runs (spin-polarised): from 17 s (8 atoms, 5×5×5 k-mesh, 9 steps) to 56 s (16 atoms, 144 k-points, 9 steps) on 16 vCPUs (Intel Xeon), summing to 97 s.", "r²SCAN single point with band energies, 2 runs (16 atoms, 144 k-points, spin-polarised): 14 s (bands at 11 k-points) and 32 s (bands at 91 k-points) on 16 vCPUs (Intel Xeon).", "r²SCAN single point with band energies (16 atoms, 48 k-points, bands at 10 k-points, spin-polarised): 37 s on 4 vCPUs (Intel Xeon).", "r²SCAN+SOC single point with band energies (16 atoms, 48 k-points, bands at 10 k-points): 22 s on 16 vCPUs (Intel Xeon).", "Together these used 1.8 vCPU-hours."]}}